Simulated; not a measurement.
{"formula": "VSe", "space_group": "P6_3/mmc", "property": "altermagnetism and spin splitting", "method": {"name": "r²SCAN", "program": "dft", "known_error": "Its classing of a given order agreed with a second analysis for all 137 antiferromagnets in our tests, so it is as sure as the calculated order and structure."}, "notes": ["These values belong to the calculated collinear order, which may well not be the real one, and another order would have others.", "The remaining notes are on the crystal's structure and ground state.", "A non-collinear magnetic order, of which none was calculated, may be lower.", "r²SCAN can choose the wrong magnetic order, or give one to a crystal that really has none."], "caution": "The crystal's structure or ground state is in some doubt; see the notes after the results.", "structure": {"cell": {"a": 3.75, "c": 6.048}, "sites": [["V", "2a", 0, 0, 0], ["Se", "2c", "1/3", "2/3", 0.25]], "relaxed_in": "r²SCAN", "starting_structure": "a measured one from the Crystallography Open Database"}, "values": {"is_altermagnet": false, "largest_spin_moment_within_a_sphere_μB": 2.39, "best_other_order_less_best_altermagnet_meV_per_magnetic_atom": -76}, "ground_state": {"method": "r²SCAN", "program": "dft", "energy_above_hull_meV_per_atom": 0, "magnetic_order": "antiferromagnetic"}, "notes_on_the_results": {"notes": ["In the calculated order, spins are opposed in all of the V–V pairs at 3.02 Å and in 2/3 at 3.75 Å. The real crystal's pattern can be another.", "It isn't an altermagnet, since a translation takes one spin's atoms to the other's, which makes the two spins' bands the same at every k-point. Of the orders that were searched, the best altermagnet lies 76 meV per V higher. That compares the best order of each sort on the structure and k-points of the search's rougher runs, and so leaves out what each gains by relaxing.", "The remaining notes are on the crystal's structure and ground state.", "Its volume ends 11% larger than in the measured structure from which it began, which is beyond the usual error.", "In its magnetic order, a distortion strains the crystal by up to 0.9% and shifts atoms by up to 0.08 Å, which is averaged out in the structure that is given.", "Without a U, the gap in r²SCAN of a compound with moments on an open d shell can be several times too narrow."]}}